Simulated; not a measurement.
{"formula": "GdPtSn", "space_group": "Pnma", "property": "electric field gradients and quadrupole couplings", "method": {"name": "r²SCAN", "program": "dft", "known_error": "These runs use the DFT code's usual PAW data, as the ground state did."}, "notes": ["The gradients are for atoms at rest. Vzz is the tensor's principal value of largest size. A coupling is the size of eQVzz/h, for the isotope's tabulated quadrupole moment Q (Stone, IAEA, INDC(NDS)-0833, 2021).", "Spin–orbit coupling is left out, which can move the gradients at and beside Gd, Pt and Sn. In our tests it moved some heavy elements' by next to nothing, and Bi's in Bi₂Se₃ by over half.", "The gradient at Gd is less sure than the known error says: in our tests on three metals, Gd's was 0.4 to 1.6 times the measured one.", "We haven't compared a gradient at Pt with measurement, so the known error doesn't cover it.", "The gradients are those of the magnetic state, whose order, uneven filling of the orbitals or slight distortion can give a site a gradient or an asymmetry that the structure's symmetry forbids. Where it makes a site's atoms differ, the largest is given. An NQR line leaves out the hyperfine field of that order, which would split it.", "The remaining notes are on the crystal's structure and ground state.", "r²SCAN can choose the wrong magnetic order in a metal."], "caution": "Some of these results are doubtful; see the notes after them.", "structure": {"cell": {"a": 7.29, "b": 4.566, "c": 8.013}, "sites": [["Gd", "4c", 0.0117, 0.25, 0.1952], ["Pt", "4c", 0.2855, 0.25, 0.9091], ["Sn", "4c", 0.1766, 0.25, 0.5843]], "relaxed_in": "r²SCAN", "starting_structure": "a calculated one from the Open Quantum Materials Database"}, "values": {"sites": {"Gd": {"Vzz_1e21_V_per_m2": 3.14, "asymmetry": 0.13, "isotope": "155Gd", "quadrupole_coupling_size_MHz": 96.5, "highest_NQR_line_MHz": 48.4}, "Pt": {"Vzz_1e21_V_per_m2": 10.2, "asymmetry": 0.55, "Vzz_axis": "along a (towards a neighbouring Sn)"}, "Sn": {"Vzz_1e21_V_per_m2": 10.3, "asymmetry": 0.07}}}, "ground_state": {"method": "r²SCAN", "program": "dft", "energy_above_hull_meV_per_atom": 14, "magnetic_order": "antiferromagnetic", "kind_of_order_is_decided_in_this_method": false}, "notes_on_the_results": {"notes": ["By Löwdin's projections in the DFT code, Pt's d orbitals hold 9.01 electrons, and dxy + dx²−y² − (dxz + dyz)/2 − dz² is −0.02, with z along the axis of Vzz. These counts move charge from anions to cations, so they compare only between sites with like neighbours, and to about 0.03 electron. A positive imbalance makes Vzz more positive, but uneven p orbitals, which aren't counted, often outweigh it.", "The gradient at Pt is what is left of large parts that cancel.", "At Gd and Sn, a coarser mesh of k-points may change the gradient by up to a quarter, or by 0.04 × 10²¹ V/m² where it is small.", "The remaining notes are on the crystal's structure and ground state.", "The crystal lies 14 meV per atom above another structure of this formula, one from the Materials Project in space group P-62m.", "The magnetic order is undecided, since the lowest states are too close to rank with confidence."]}, "run_times": {"this_property": ["r²SCAN single point with electric field gradients (24 atoms, 360 k-points, spin-polarised): 3.7 min on 16 vCPUs (Intel Xeon).", "r²SCAN single point with electric field gradients on a coarser k-mesh as a check (24 atoms, 160 k-points, spin-polarised): 3.5 min on 16 vCPUs (Intel Xeon).", "r²SCAN single point (24 atoms, 180 k-points, spin-polarised): 3.0 min on 16 vCPUs (AMD EPYC).", "Together these used 2.7 vCPU-hours."]}}